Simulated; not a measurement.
{"formula": "Na3PS4", "space_group": "P-42_1c", "property": "band gap", "method": {"name": "HSE06, without phonons or spin–orbit coupling, but for the values that name the coupling", "program": "dft", "known_error": "In our tests on 150 semiconductors to which it gave 1 to 4 eV, HSE06 missed the measured gap by 0.3 eV on average, and was up to about 1 eV too narrow in ionic ones."}, "structure": {"cell": {"a": 6.925, "c": 7.114}, "sites": [["Na", "2a", 0, 0, 0], ["Na", "4d", 0, 0.5, 0.0844], ["P", "2b", 0, 0, 0.5], ["S", "8e", 0.151, 0.1914, 0.3349]], "relaxed_in": "r²SCAN", "starting_structure": "a measured one from the Crystallography Open Database"}, "values": {"band_gap_eV": 3.38, "gap_type": "direct", "valence_top_at": "Γ", "conduction_bottom_at": "Γ", "least_direct_gap_eV": 3.38, "band_gap_with_spin_orbit_eV": 3.36}, "measured": ["Measured: band gap 4.05 eV (powder, UV-vis diffuse reflectance)."], "ground_state": {"method": "r²SCAN", "program": "dft", "energy_above_hull_meV_per_atom": 0, "band_gap_eV": 2.68, "magnetic_order": "none"}, "notes_on_the_results": {"notes": ["The gap with spin–orbit coupling is HSE06's, less the 0.02 eV that the coupling takes from the gap in r²SCAN on this structure.", "The remaining notes are on the crystal's structure and ground state.", "An estimate puts this formula's other structure higher. It rests on a stored DFT result in the DFT code's r²SCAN+rVV10, shifted by a fit to the scale of the DFT code's r²SCAN. Only the shift depends on a structure that a learned potential relaxed."]}, "run_times": {"this_property": ["HSE06 single point (16 atoms, 32 k-points): 23 s on 16 vCPUs (AMD EPYC).", "r²SCAN+SOC single point with band energies (16 atoms, 36 k-points, with a search for the band edges over many further k-points): 38 s on 16 vCPUs (AMD EPYC).", "Together these used 16 vCPU-minutes.", "Of these, the runs added for a study of the band edges with spin–orbit coupling (methods run: r²SCAN+SOC) used 10 vCPU-minutes.", "A calculation may also rest on runs that weren't added for it."]}}